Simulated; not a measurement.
{"formula": "K2MnF4", "space_group": "I4/mmm", "property": "electronic permittivity and Born charges", "method": {"name": "HSE06 perturbation theory, with the ions held, on the structure from r²SCAN+U (U = 1.7 eV on Mn), in its magnetic order and averaged over that order's domains", "program": "dft", "known_error": "In our tests of HSE06 on 15 magnetic insulators, beside four in which it gave no value or didn't finish, the electronic permittivity was typically 6% from the measured one, and no crystal's mean error was much over 10%, except in two compounds of Eu, whose values were 20 and 51% too high."}, "notes": ["The indices and the reflectance, at normal incidence, hold well below the gap and above the vibrations, and the polarisability is by Clausius and Mossotti's relation. A single permittivity is a mean over directions, and the single index and the reflectance follow from the mean electronic permittivity. The principal indices are listed lowest first, and the birefringence is their spread.", "Tensors have x along a and y in the plane of a and b, and a Born tensor is that of the atom at its site's listed position, with a row for each direction of the field. An element's sites are numbered in the structure's order.", "The structure's stability wasn't tested in HSE06.", "The remaining notes are on the crystal's structure and ground state.", "In our tests on five chlorides and bromides, the gap in r²SCAN with a U was up to 1.5 eV too narrow. We have tested no fluoride, whose gap may be several eV too narrow.", "r²SCAN+U can choose the wrong magnetic order, or give one to a crystal that really has none."], "caution": "The crystal's structure or ground state is in some doubt; see the notes after the results.", "values": {"electronic_permittivity": 2.02, "refractive_index": 1.42, "principal_refractive_indices": [1.416, 1.424, 1.424], "birefringence": 0.007, "reflectance_below_the_gap": 0.03, "electronic_polarisability_Å3_per_formula_unit": 6.97, "electronic_permittivity_tensor": [[2.03, 0, 0], [0, 2.03, 0], [0, 0, 2.01]], "born_charges_e": [{"site": "K", "mean": 1.17, "tensor": [[1.14, 0, 0], [0, 1.14, 0], [0, 0, 1.22]]}, {"site": "Mn", "mean": 2.25, "tensor": [[2.31, 0, 0], [0, 2.31, 0], [0, 0, 2.12]]}, {"site": "F1", "mean": -1.16, "tensor": [[-0.91, 0, 0], [0, -1.75, 0], [0, 0, -0.81]]}, {"site": "F2", "mean": -1.13, "tensor": [[-0.97, 0, 0], [0, -0.97, 0], [0, 0, -1.47]]}]}, "measured": ["Measured: size of the birefringence 0.0042 (at 632.8 nm, 300 K)."], "structure": {"cell": {"a": 4.176, "c": 13.204}, "sites": [["K", "4e", 0, 0, 0.3546], ["Mn", "2a", 0, 0, 0], ["F", "4c", 0, 0.5, 0], ["F", "4e", 0, 0, 0.1597]], "relaxed_in": "r²SCAN+U (U = 1.7 eV on Mn)", "starting_structure": "a calculated one from the Materials Project"}, "ground_state": {"method": "r²SCAN+U", "program": "dft", "energy_above_hull_meV_per_atom": 1, "magnetic_order": "antiferromagnetic"}, "repeats": [{"of": "the electrons' response", "report": ["Electronic permittivity: no result. "]}], "notes_on_the_results": {"notes": ["The remaining notes are on the crystal's structure and ground state.", "Learned potentials relaxed some other structures of this formula and put them higher, and DFT didn't calculate them, so one may still be lower."]}, "run_times": {"this_property": ["HSE06 single point (14 atoms, 16 k-points, spin-polarised): 13 s on 16 vCPUs (AMD EPYC).", "HSE06 DFPT permittivity and Born charges with their ground state (14 atoms, 16 k-points, further k-points of its own for the field's response, spin-polarised): 2.5 min on 16 vCPUs (AMD EPYC).", "Together these used 43 vCPU-minutes."]}}